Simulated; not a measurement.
{"film": "amorphous In–Ga–Zn oxide (In:Ga:Zn = 4:1:1)", "defect": "an oxygen vacancy", "series": "Oxygen vacancies in amorphous In–Ga–Zn oxide (In:Ga:Zn = 4:1:1), from site to site", "method": "Plane-wave PAW DFT in our DFT code, at the one k-point (¼, ¼, ¼) and at the film's own fixed lattice. r²SCAN found the structures, with the middle of a smooth cutoff at 330 eV in the searches and then at 540 eV. HSE06, DD-PBE0 and HISS are single points at those structures, at 510 eV. DD-PBE0 has 1/ε∞ = 0.257 of exact exchange, by the film's calculated ε∞, and HISS is a double range-separated hybrid. An even number of electrons was relaxed without spin, and then tested for a lower magnetic state in r²SCAN, but in the hybrids only at saddles with a narrow gap. \"HSE06, relaxed\" is no single point, but has each structure converged again in HSE06. At each charge DFT relaxed starting structures about the site, and for a full shell that stayed there a learned potential proposed more. The lowest form at the site was taken, which needn't be the lowest in the cell. Where hops were searched, it then settled, step by step, into any lower minimum that it reaches with its electrons kept, either over less than 0.2 eV or, if that minimum is no hop away, by a way no higher than its lowest hop. Values are for the settled form unless they say otherwise. A vacancy lies at that O site of the perfect film which is left over when all O are matched to those by the least movement, so it can move while trapped electrons stay on some of the same metals. An ionised one often settles at another site, and its main level then includes that move. Annealing, which wasn't done, would let an ionised one find lower sites and the glass close up further about it, and so raise its levels. A formation energy has the Fermi level at the conduction edge, counts O from ½O₂ and H from ½H₂ at rest, and has Kumagai and Oba's correction for a charge's images. A level (q/q′) is the Fermi level at which those charges tie. Levels are counted from the same method's conduction edge in the perfect cell, with its atoms at rest, so a negative one is in the gap and a positive one in the band. That edge is at Γ, from a 2×2×2 mesh. Electrons that spread over more than a quarter of the atoms are the band's, and give no value. Atoms' shares and charges, lengths and harmonic wavenumbers are r²SCAN's. A free energy adds the ideal gas and three modes for each atom that comes or goes, and no other change in the film's vibrations or edges. To see whether the glass itself had relaxed, each full shell's form was undone, with any missing O put back in the best of up to 25 holes. A form one hop away wasn't, and may include such a gain. It's the end of one of the lowest few hops, and others may end lower. In, Ga and Zn count as bonded to O within 2.65, 2.35 and 2.5 Å, and to H within 2.45, 2.2 and 2.25. A bond to O is broken or made if it passes that by 0.15 Å on both sides. Coordinates are in Å from the O, the vacant site, the H or the middle of two H.", "film's_making": "The film is modelled by 7 cubic, periodic and stoichiometric cells of 174 atoms, with no surface and no hydrogen of their own. A learned potential cooled each from a melt, at 10 K/ps from 1,900 to 700 K, at no pressure. 1 more of this film's cells was dropped for beginning to crystallise. r²SCAN relaxed the cells to zero pressure, though a cube keeps a shear stress of about 1 GPa, and aged them: it put a vacancy (neutral, and +2) or a proton at each O, or a hydride beside each metal atom, relaxed, undid that and relaxed again, and kept any form that was over 0.04 eV lower with no O–O or metal–metal bond. A wider search can still find lower ones. A sputtered or ALD film isn't made so, and its structure may differ.", "known_errors": "At 34 sites r²SCAN's search was repeated with twice the effort and another seed. Of their 60 forms, 49 kept their energy within 0.05 eV. Seven came out lower, by up to 0.4 eV (about 30% of r²SCAN's gap), and four higher, by up to 0.75. Forms in five compositions were relaxed again in cells eight times as large, in r²SCAN at the lower cutoff and with no new search. Some bare vacancies then gave their electrons to the band, and fell by 0.4 to 1.5 eV (30% of r²SCAN's gap or more), so the small cell can hold forms that a film wouldn't. They were all three neutral ones whose filled level lay within 0.3 eV of the conduction edge, three of 13 from there to 0.7, and seven of nine at +1 within 0.6, but none of 13 deeper forms. With electrons kept at the defect, 39 levels moved by 0.05 eV (root mean square; 4% of that gap), and 81 formation energies by 0.06, but 20 others, in which more than five atoms move over 0.5 Å, by 0.18 (15%). At the same structures, 16 r²SCAN levels differed in VASP by 0.04 eV, and 40 formation energies by 0.07 (root mean squares; 3 and 5% of the gap). From each method's conduction edge, 29 levels lay on average 0.57 eV higher in r²SCAN than in the RPA with G₀W₀'s edge, and 0.40 higher in HSE06 (19 and 14% of G₀W₀'s gap). DD-PBE0's and HISS's differed from the RPA's by 2 and 5% of it (root mean squares), though their gaps are 17% wider. Where the ionised vacancy barely stays at its site, how far it settles depends on the search. ", "lab_check": "We found no measured thermodynamic level or formation energy of this defect in an amorphous film, so those and their trends with composition are unchecked. In crystalline ZnO, each method makes the vacancy deep, with no stable +1 charge, as is observed. Its filled level's depth there was 32% (1.0 eV) less than its absorption peak's energy in HSE06, which misses our bar of 0.8 eV, and 9 to 11% less in DD-PBE0 and HISS. With no bar set, 53 neutral vacancies' filled levels in amorphous InGaZnO₄ were compared with the mean optical depths of states in two sorts of transistor, which were put down to vacancies only by comparison with DFT. On average HSE06's were 17 and 31% too shallow, DD-PBE0's 36 and 13% too deep, and HISS's within 15%. HSE06's gap of amorphous InGaZnO₄ is 21% under measured ones, and DD-PBE0's and HISS's are 8 to 9% over.", "cell": {"atoms": "In48 Ga12 Zn12 O102", "side_Å": 13.18, "film's_density_g/cm³": 6.37}, "site": "cell 3, site 166 (In2GaZn), an O that was chosen at random, apart from its cell's others", "that_O_in_the_perfect_film": {"its_metals_(and_how_many_O_each_has)": "Ga at 2.00 Å (5 O), Zn at 2.07 Å (5 O), In at 2.27 Å (6 O), In at 2.30 Å (6 O)", "Bader_charge_e": -1.33, "electron's_potential_energy_over_the_mean_at_O_eV": 0.46, "atoms_within_3.5_Å_xyz": "O 0.00 0.00 0.00; Ga -0.37 1.47 -1.30; Zn -1.89 0.01 0.84; In -0.49 -1.58 -1.56; In 1.94 0.92 0.80; O 1.22 2.25 -0.62; In 0.19 -1.85 1.89; O -2.05 1.77 -0.39; O -0.92 -0.05 2.59; O -2.43 -1.06 -0.90; O -0.24 -2.86 0.04; O -0.64 0.23 -2.79; O 1.96 -0.72 2.19; O 3.00 -0.65 -0.29; O 1.40 -1.53 -2.47"}, "cell's_gap_eV": {"r²SCAN": 1.34, "HSE06": 2.36, "DD-PBE0": 3.12, "HISS": 3.26, "HSE06, relaxed": 2.43}, "calculated_static_permittivity_in_the_correction": 14.0, "charges": [{"charge": "+2", "starting_structures": "26, of which 1 went to another place or bonding", "film's_change": {"furthest_move": "In by 1.32 Å", "move_over_0.5_Å": "2 In, 1 Zn, 6 O and 1 Ga", "bonds_broken": "3 In–O and 1 Zn–O", "bonds_made": "3 In–O and 1 Zn–O"}, "atoms_within_3.5_Å_xyz": "O 1.21 1.85 -0.54; Ga -0.44 1.81 -1.36; In -0.47 -1.57 -1.65; In 2.19 0.85 0.96; O -2.23 -1.07 -0.63; O 0.23 -2.59 0.01; O -0.63 0.44 -2.62; Zn -2.16 -0.88 1.44; O -1.99 1.96 -0.39; O -0.92 -0.03 2.79; O 1.84 -0.84 2.18; O 2.98 -0.71 -0.27; O 1.43 -1.40 -2.49", "formation_energy_eV": {"r²SCAN": 1.88, "HSE06": 2.08, "DD-PBE0": 2.76, "HISS": 3.17, "HSE06, relaxed": 2.15}, "of_which_the_images'_correction_in_r²SCAN_eV": 0.31}, {"charge": "+1", "starting_structures": "1, of which 1 gave electrons to the conduction band", "no_form": "r²SCAN found none here, and the hybrids weren't tried."}, {"charge": "0", "starting_structures": "63, of which 55 gave electrons to the conduction band and 8 went to another place or bonding", "no_form": "r²SCAN found none here, and the hybrids weren't tried."}], "level_(+2/0)_from_the_conduction_edge_eV": "None was found: in r²SCAN no starting structure held further electrons at the defect while that stayed at its site, so there it's a shallow donor.", "notes": ["At charge +2, the film doesn't go back once the defect is undone, but in r²SCAN stays 0.17 eV over where it began."], "note_on_the_runs": "A run of rough relaxations has up to four, with the time of all and the steps of the longest.", "run_times": ["rough r²SCAN relaxations of a search, in our DFT code, 23 runs (173 to 174 atoms): 46 to 605 s each on 8 vCPUs (AMD EPYC).", "relaxations with a learned potential, and not DFT (173 atoms): 7 s on one shared H100.", "rough r²SCAN relaxations of a search, in our DFT code, 10 runs (173 atoms): 315 to 1,662 s each on 4 vCPUs (AMD EPYC, Intel Xeon).", "r²SCAN relaxation and single point, in our DFT code, 3 runs (173 to 174 atoms): 209 to 257 s each on 8 vCPUs (AMD EPYC).", "single points in HSE06, DD-PBE0, HISS, with the search for lower states, in our DFT code, 2 runs (173 to 174 atoms): 44 to 65 s each on one H200.", "HSE06 relaxation and single point, in our DFT code, 2 runs (173 to 174 atoms): 23 s each on one H200.", "the molecule O₂ in each method, in our DFT code (2 atoms): 58 s on one H200.", "r²SCAN force constants by finite differences, in our DFT code (174 atoms): 342 s on 8 vCPUs (AMD EPYC).", "single points in r²SCAN, HSE06, DD-PBE0, HISS, with the search for lower states, in our DFT code (174 atoms): 149 s on one H200.", "single points in HSE06, with the search for lower states, in our DFT code (174 atoms): 43 s on one H200."]}